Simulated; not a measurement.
{"formula": "Sc2RuAl3", "space_group": "P6_3/mmc", "property": "magnetic moments under pressure", "method": {"name": "r²SCAN, from cells of slightly less and more volume with the shape and atoms relaxed, at 0 K", "program": "dft", "known_error": "In our tests of r²SCAN on three strongly magnetic metals, the net moment's fall with pressure was within 12% of the measured one in two of them, but three times too small in YFe₂, and in 29 crystals whose d ln m/d ln V was 1 or more, another meta-GGA found no magnetic order in half, and typically differed by a factor of two in the rest."}, "caution": "Some of these results are doubtful; see the notes after them.", "values": {"log_moment_slope_with_log_volume": null, "hydrostatic_bulk_modulus_GPa": 118}, "structure": {"cell": {"a": 5.281, "c": 8.528}, "sites": [["Sc", "4f", "1/3", "2/3", 0.0546], ["Ru", "2a", 0, 0, 0], ["Al", "6h", 0.8353, 0.6706, 0.25]], "relaxed_in": "r²SCAN", "starting_structure": "a calculated one from the Materials Project"}, "ground_state": {"method": "r²SCAN", "program": "dft", "energy_above_hull_meV_per_atom": 0, "magnetic_order": "ferromagnetic", "kind_of_order_is_decided_in_this_method": false}, "notes_on_the_results": {"notes": ["With 2% less and more volume (steps of 0.02 in ln V), and the shape and atoms relaxed, in the same magnetic order, the pressure changes by +2.45 and −2.28 GPa, which is a bulk modulus of 118 GPa. Each 1% of volume changes a by 0.37% and c by 0.26%.", "The integral of the spin density's size, which is 0.09 μB per atom, changes by −23.95% when squeezed and by +10.47% when stretched. Those make no single slope, as where the spin state changes. The squeezed side alone gives a d ln m/d ln V of 11.98 and the stretched side 5.23, and neither counts as a result.", "The remaining notes are on the crystal's structure and ground state.", "The magnetic order is undecided, since the lowest states are too close to rank with confidence. DFT often gives a metal weak moments that the real one lacks, so this one's may not be real."]}, "run_times": {"this_property": ["r²SCAN relaxation in a fixed cell, 5 runs (12 atoms, 600 k-points, spin-polarised): from 20 s (2 steps) to 36 s (3 steps) on 16 vCPUs (AMD EPYC), summing to 2.1 min."]}}